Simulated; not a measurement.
{"formula": "La4CoMn3O12", "space_group": "P-1", "property": "orbital make-up of the electronic states", "method": {"name": "r²SCAN+U (U = 2.3 eV on Co and 1.7 eV on Mn), with Löwdin's projections of the states", "program": "our DFT code", "known_error": "In our tests on eleven compounds of Cr to Ni, VASP's U, which acts on other orbitals than our DFT code's, gave the d states 1 to 9 points more of the valence edge, in one made the lowest empty state another band's, and moved the d states' centre up by up to 0.4 eV and the anion's p down by up to 0.6 in the five where those were compared, while another choice of orbitals often changes a share by 10 to 60% of itself."}, "notes": ["Our DFT code projects the states on free atoms' orbitals, made orthogonal by Löwdin's method, and our own script averages over energy, so counts and shares are approximate.", "A shell's centre is the mean energy of the middle 80% of its filled states, over all its element's atoms, and its marks are the means around their 10% and 90% points. Its count includes its share of the bonds, so a formally empty shell has one too.", "What a shell has below the lowest energy that is counted, as in the 2s bands of N, O and F, is left out, so its count can be short.", "Energies are from the Fermi level, and states are counted down to −12 eV. A shell may have gaps between its marks, so its centre is a mean and needn't be a level. Weight in a distant band can pull a mark far out, and the centre too.", "The U lowers the filled states of the shell that it acts on and raises the empty ones, so these figures depend on its size.", "Densities of states are of both spins, and are converged to about 5%, except beside narrow peaks and in dips. Those at the Fermi level are averaged over about 0.1 eV, so beside a steep edge they take in its tail.", "The rest of the states lies in shells that aren't named, such as most elements' outer s, or in no orbital, as between the atoms. Most metals' empty p shells aren't projected on, so their neighbours' counts and shares take in part of that weight.", "The d shell of La is wide enough to take in part of the neighbours' states, so its weight in the filled states and at the Fermi level can be too high.", "The f shell of La is empty in the free atom, so its count is mixed in from other states, and its weight in the filled states and at the Fermi level depends much on the projection.", "The remaining notes are on the crystal's structure and ground state.", "r²SCAN+U can choose the wrong magnetic order, or give one to a crystal that really has none."], "caution": "The crystal's structure or ground state is in some doubt; see the notes after the results.", "structure": {"cell": {"a": 5.526, "b": 5.563, "c": 7.825, "alpha": 89.8, "beta": 90.16, "gamma": 90.67}, "sites": [["La", "2i", 0.0101, 0.4643, 0.2475], ["La", "2i", 0.4965, 0.9689, 0.248], ["Co", "1a", 0, 0, 0], ["Mn", "1b", 0, 0, 0.5], ["Mn", "1e", 0.5, 0.5, 0], ["Mn", "1h", 0.5, 0.5, 0.5], ["O", "2i", 0.0688, 0.9897, 0.7416], ["O", "2i", 0.2285, 0.7043, 0.4615], ["O", "2i", 0.2317, 0.7117, 0.037], ["O", "2i", 0.2814, 0.2112, 0.4611], ["O", "2i", 0.2902, 0.2291, 0.0401], ["O", "2i", 0.4249, 0.4871, 0.7586]], "relaxed_in": "r²SCAN+U (U = 2.3 eV on Co and 1.7 eV on Mn)", "starting_structure": "a guess, made by putting other elements into another crystal's structure, and relaxing or resizing it with learned potentials"}, "values": {"filled_shells": {"La 5d": {"electrons_per_atom": 1.1, "centre_eV": -4.4, "lower_mark_eV": -6.3, "upper_mark_eV": -2.6}, "La 4f": {"electrons_per_atom": 0.2, "centre_eV": -3.46, "lower_mark_eV": -5.7, "upper_mark_eV": -2.2}, "Co 3d": {"electrons_per_atom": 7.1, "centre_eV": -3.89, "lower_mark_eV": -6.5, "upper_mark_eV": -1.5}, "Mn 3d": {"electrons_per_atom": 4.9, "centre_eV": -4.68, "lower_mark_eV": -6.6, "upper_mark_eV": -1.9}, "O 2p": {"electrons_per_atom": 4.9, "centre_eV": -3.98, "lower_mark_eV": -6.2, "upper_mark_eV": -2.2}}, "states_at_the_fermi_level_per_eV_per_atom": 0.017, "mean_states_per_eV_per_atom_in_ranges_from_the_fermi_level": {"−1.5 to 0 eV": 0.13, "−0.3 to 0 eV": 0.047, "0 to 0.3 eV": 0.021, "0 to 1.5 eV": 0.087}, "shares_at_the_fermi_level_percent": {"Mn 3d": 48, "O 2p": 42, "La 5d": 1, "Co 3d": 1, "La 4f": 1, "the rest": 7}, "states_at_the_fermi_level_per_eV_per_atom_of_its_element": {"La 5d": 0.001, "La 4f": 0.001, "Co 3d": 0.003, "Mn 3d": 0.055, "O 2p": 0.012}}, "ground_state": {"method": "r²SCAN+U", "program": "our DFT code", "energy_above_hull_meV_per_atom": 0, "magnetic_order": "ferromagnetic", "kind_of_order_is_decided_in_this_method": false}, "notes_on_the_results": {"notes": ["Within 1.5 eV of the Fermi level the density of states, per eV and atom and averaged over about 0.1 eV, is highest (0.51) at −1.45 eV. It stays above half of that from −1.63 to −1.32 eV, which reaches beyond those 1.5 eV. Within 1.5 eV of the Fermi level it is lowest (0.014) at +0.05 eV.", "The remaining notes are on the crystal's structure and ground state.", "The gap depends on the magnetic order: on the k-points of the final runs in r²SCAN+U, an order with opposed spins at +17.8 meV per Co or Mn atom has a gap of about 0.5 eV, where the given order has none.", "The electrons with a U may settle in several states, and this is the lowest that a search found in this cell.", "The crystal comes out as a metal with its U, which suits insulators: a U favours moments, and an order of charges or orbitals that would open a gap can be missed."]}, "run_times": {"this_property": ["Our DFT code, r²SCAN+U single point with density of states (20 atoms, 245 k-points, 1,296-point k-mesh for the density of states, spin-polarised): 5.0 min on 16 vCPUs (AMD EPYC)."]}}